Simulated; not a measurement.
{"formula": "BaZn(SO4)2", "space_group": "P-3", "property": "infrared spectrum", "method": {"name": "r²SCAN, from the harmonic vibrations at Γ and the Born charges", "program": "dft", "known_error": "In our tests of r²SCAN on 200 measured infrared and Raman lines of 41 crystals, half of the frequencies were within 1.6% and nine in ten within 7%, soft ones worst, but no intensity was compared with a measurement."}, "notes": ["By symmetry, the optical modes are 5Ag + 5Eg, seen in Raman spectra alone; and 6Au + 6Eu, seen in infrared spectra alone.", "Only a few kinds of bond are examined in naming a mode's motion, so it may also stretch others.", "The lines are at their harmonic, transverse frequencies. Stability away from Γ wasn't calculated. Intensities are areas, averaged over directions and for a mole of the formula as it's written. A relative one has the largest as 100, and is null where symmetry forbids the line. Brackets give the direction of the field that is absorbed. Only the main shares of the kinetic energy are given.", "The remaining notes are on the crystal's structure and ground state.", "The gap in r²SCAN is typically 20 to 30% too narrow, by our tests."], "values": {"infrared_active_lines": 12, "strongest_line_cm-1": 1111, "its_intensity_km_per_mol": 3894, "total_intensity_km_per_mol": 7149, "highest_polar_longitudinal_frequency_cm-1": 1213, "lines": [{"frequency_cm-1": 88, "symmetry": "Eu (⊥ c)", "relative_intensity": 2, "raman_active": false, "kinetic_energy": "Ba 54%, Zn 24%, O 19%"}, {"frequency_cm-1": 109, "symmetry": "Eg", "relative_intensity": null, "raman_active": true, "kinetic_energy": "O 81%, S 19%", "motion": "shifts SO₄ groups"}, {"frequency_cm-1": 124, "symmetry": "Au (∥ c)", "relative_intensity": 4, "raman_active": false, "kinetic_energy": "Ba 56%, O 32%"}, {"frequency_cm-1": 129, "symmetry": "Eu (⊥ c)", "relative_intensity": 5, "raman_active": false, "kinetic_energy": "O 69%, Zn 18%", "motion": "turns SO₄ groups"}, {"frequency_cm-1": 163, "symmetry": "Ag", "relative_intensity": null, "raman_active": true, "kinetic_energy": "O 77%, S 23%", "motion": "shifts SO₄ groups"}, {"frequency_cm-1": 170, "symmetry": "Au (∥ c)", "relative_intensity": 0, "raman_active": false, "kinetic_energy": "O 59%, Zn 32%", "motion": "turns SO₄ groups"}, {"frequency_cm-1": 191, "symmetry": "Eg", "relative_intensity": null, "raman_active": true, "kinetic_energy": "O 89%", "motion": "turns SO₄ groups"}, {"frequency_cm-1": 193, "symmetry": "Eu (⊥ c)", "relative_intensity": 13, "raman_active": false, "kinetic_energy": "O 51%, Zn 41%"}, {"frequency_cm-1": 254, "symmetry": "Ag", "relative_intensity": null, "raman_active": true, "kinetic_energy": "O 85%", "motion": "turns SO₄ groups"}, {"frequency_cm-1": 275, "symmetry": "Au (∥ c)", "relative_intensity": 3, "raman_active": false, "kinetic_energy": "Zn 51%, O 44%", "motion": "stretches Zn–O"}, {"frequency_cm-1": 443, "symmetry": "Eu (⊥ c)", "relative_intensity": 0, "raman_active": false, "kinetic_energy": "O 99%", "motion": "bends SO₄ groups"}, {"frequency_cm-1": 455, "symmetry": "Eg", "relative_intensity": null, "raman_active": true, "kinetic_energy": "O 99%", "motion": "bends SO₄ groups"}, {"frequency_cm-1": 586, "symmetry": "Au (∥ c)", "relative_intensity": 5, "raman_active": false, "kinetic_energy": "O 76%, S 24%", "motion": "bends SO₄ groups"}, {"frequency_cm-1": 603, "symmetry": "Ag", "relative_intensity": null, "raman_active": true, "kinetic_energy": "O 83%, S 17%", "motion": "bends SO₄ groups"}, {"frequency_cm-1": 625, "symmetry": "Eg", "relative_intensity": null, "raman_active": true, "kinetic_energy": "O 75%, S 25%", "motion": "bends SO₄ groups"}, {"frequency_cm-1": 626, "symmetry": "Eu (⊥ c)", "relative_intensity": 10, "raman_active": false, "kinetic_energy": "O 73%, S 27%", "motion": "bends SO₄ groups"}, {"frequency_cm-1": 1003, "symmetry": "Au (∥ c)", "relative_intensity": 0, "raman_active": false, "kinetic_energy": "O 98%", "motion": "stretches S–O symmetrically"}, {"frequency_cm-1": 1007, "symmetry": "Ag", "relative_intensity": null, "raman_active": true, "kinetic_energy": "O 99%", "motion": "stretches S–O symmetrically"}, {"frequency_cm-1": 1079, "symmetry": "Au (∥ c)", "relative_intensity": 40, "raman_active": false, "kinetic_energy": "O 57%, S 43%", "motion": "stretches S–O antisymmetrically"}, {"frequency_cm-1": 1093, "symmetry": "Eg", "relative_intensity": null, "raman_active": true, "kinetic_energy": "O 56%, S 44%", "motion": "stretches S–O antisymmetrically"}, {"frequency_cm-1": 1111, "symmetry": "Eu (⊥ c)", "relative_intensity": 100, "raman_active": false, "kinetic_energy": "O 57%, S 43%", "motion": "stretches S–O antisymmetrically"}, {"frequency_cm-1": 1165, "symmetry": "Ag", "relative_intensity": null, "raman_active": true, "kinetic_energy": "O 56%, S 44%", "motion": "stretches S–O antisymmetrically"}]}, "structure": {"cell": {"a": 4.948, "c": 7.542}, "sites": [["Ba", "1a", 0, 0, 0], ["Zn", "1b", 0, 0, 0.5], ["S", "2d", "1/3", "2/3", 0.2684], ["O", "2d", "1/3", "2/3", 0.0711], ["O", "6g", 0.0791, 0.3592, 0.3278]], "relaxed_in": "r²SCAN", "starting_structure": "a calculated one from the Alexandria database"}, "ground_state": {"method": "r²SCAN", "program": "dft", "energy_above_hull_meV_per_atom": 9, "magnetic_order": "none"}, "notes_on_the_results": {"notes": ["The Born charges, as means over directions and each element's atoms, are 2.69 for Ba, 2.63 for Zn, 3.62 for S and −1.57 for O. A line's dipole needn't follow from the mean Born charges, since their principal values run from −2.61 to −0.96 for O."]}, "run_times": {"this_property": ["r²SCAN DFPT Γ-point phonons, permittivity and Born charges with their ground state (12 atoms, 75 k-points, further k-points of its own for the field's response): 20 s on 16 vCPUs (AMD EPYC)."]}}